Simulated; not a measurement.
{"formula": "SrS", "space_group": "Fm-3m", "property": "the gap and the moments in a hybrid functional", "method": {"name": "a hybrid functional, starting from the crystal as relaxed in r²SCAN+rVV10", "program": "dft", "settings": {"hybrid": "r2SCAN0"}, "run_in": "r²SCAN0", "as_run": ["The DFT code calculated the crystal as relaxed in r²SCAN+rVV10, with no atom moved, in r²SCAN0, which has 25% exact exchange at every range, with the rest of exchange and correlation from r²SCAN."], "in_general": "Bands and any moments are made self-consistent in the hybrid from the ground state's magnetic order, with atoms held and without spin–orbit coupling. The less a crystal screens, the more exact exchange it needs. In our tests against 125 nonmagnetic solids' measured gaps, HSE06 was mostly nearer where PBE0 gave under 5 eV, which averaged 0.5 too wide. PBE0 was nearer above. Beyond 6.5 eV both fell short. The DFT code gives the levels and the moments, and our own scripts find the band edges among them."}, "notes": ["The DFT code calculated the crystal as relaxed in r²SCAN+rVV10, with no atom moved, in r²SCAN0, which has 25% exact exchange at every range, with the rest of exchange and correlation from r²SCAN."], "values": {"band_gap_by_r²SCAN0_in_eV": 4.39}, "structure": {"cell": {"a": 6.017}, "sites": [["Sr", "4a", 0, 0, 0], ["S", "4b", 0.5, 0.5, 0.5]], "relaxed_in": "r²SCAN+rVV10", "starting_structure": "a measured one from the Crystallography Open Database"}, "notes_on_the_results": {"notes": ["Band gap (r²SCAN0): 4.39 eV, indirect, from Γ to X. The least direct gap is 4.93 eV, at X. r²SCAN+rVV10's own gap is 2.85 eV, and its least direct gap is 3.33 eV."]}, "run_times": {"this_calculation": ["r²SCAN0 single point (2 atoms, 6×6×6 k-mesh): 9 s on 16 vCPUs (Intel Xeon)."]}}